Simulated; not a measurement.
{"material": "amorphous SiO₂/largely crystalline HfO₂ with an oxide layer of 75% V and 25% Ti", "family": "dipole layers between amorphous silica and largely crystalline hafnia", "design": {"dopant": "V", "codopant": "Ti", "share": 25}, "added_cations_1e14_per_cm2": {"Ti": 1.81, "V": 5.44}, "method": "Learned potentials made this structure. NEP89 quenched the two films, and PET-MAD relaxed them, and then, with every mass set to 25 u, melted the middle of the stack at 5000 K, held it at 3200 K for 4.5 ps, cooled it to 1400 K in 9 ps and then to 100 K, and relaxed it. r²SCAN at 500 eV (PAW, Γ point, dipole correction) then relaxed it for up to 12 steps, towards 0.12 eV/Å. Atoms tagged 0 stayed where the potentials put them, and those tagged 2 moved as one body. The undoped stacks' and crystalline oxides' values were calculated beforehand in the DFT code, with the same PAW files. A threshold shift is the vacuum step of a blank, which is the same stack with a layer of HfO₂, less this stack's.", "check_against_measurements": "This method missed its check: for six elements, differences between mean shifts were 0.32 V off, where 0.25 was allowed and predicting no change gives 0.44. That supports a large change's direction, and not its size. The other quantities are unchecked. Measured with Ti alone, in other stacks: about +0.25 V for 1 nm of its oxide (Maeng et al., Applied Physics Letters 96, 082905, 2010). No measured shift was compared for V.", "limits": "There is no silicon channel, gate metal or fixed charge, and the layer was put at the interface by hand. The potentials have no explicit long-range electrostatics. PET-MAD's energies favour large dipoles more than r²SCAN's do, so it probably exaggerates differences between layers. The slab's free faces can set its gap. The melt's height is fixed by an assumed volume for each oxide, which the added thickness mostly repeats.", "note": "This is one small glass. Its step scatters from glass to glass by 0.6 to 1.2 V, depending on the layer, so only the mean of many is a prediction. A state's shares are as the DFT code divides it among the atoms, and another division would give other shares.", "zero_of_the_shifts": "The blank only adds HfO₂ to HfO₂, which should shift nothing, yet its vacuum step lies 0.26 ± 0.05 V from that of the stack with no layer, for an unknown cause. So the zero of these shifts is unsure by about that much, and those from the blank were mostly more negative than the measured ones. This layer's mean shift is negative from the blank and positive from the stack with no layer, so the calculation doesn't show which way it moves a threshold.", "threshold_shift_of_all_cells_V": {"mean": -0.222, "standard_error": 0.061, "cells": 125, "mean_from_the_stack_with_no_layer": 0.061}, "r2SCAN": {"vacuum_step_hafnia_less_silica_eV": -1.129, "slab_gap_eV": 2.137, "highest_filled_state_shares": {"O": 0.95, "Si": 0.0, "Hf": 0.04, "V": 0.0, "Ti": 0.0}, "lowest_empty_state_shares": {"O": 0.23, "Si": 0.0, "Hf": 0.03, "V": 0.73, "Ti": 0.0}, "threshold_shift_V": -0.24, "largest_force_left_eV_per_angstrom": 0.117, "dopants": {"Ti": {"effective_coordination_number": 3.96, "oxygen_bond_angstrom": 1.807, "share_of_its_oxygens_on_Si": 0.62, "share_of_its_oxygens_on_Hf": 0.12}, "V": {"effective_coordination_number": 3.99, "oxygen_bond_angstrom": 1.728, "share_of_its_oxygens_on_Si": 0.17, "share_of_its_oxygens_on_Hf": 0.62}}, "Si_O_Si_bridges": 43, "oxygens_on_one_Si": 10, "O_O_bonds": 0}, "structure_from_the_learned_potentials": {"cell_angstrom": [10.5, 10.5, 30.0], "elements": "O O Si O O O O Si Si O O Si O O O Si O O Si Si Si O O Si O O O Si O O Si Si O O O O O Si Si O O O Si Si O O Si O O Si O O O O O O O O O Si O Si Si O O O O Si Si O O Si Hf O O O Hf Hf O O O Hf O Hf O Hf Hf O O Hf Hf O O O O Hf O O O O Hf Hf O Hf Hf O O O O O O O O O Hf Hf Hf Hf O O O O O Hf O O Hf O O O O Hf O O O Hf Hf O O O Hf O O O O O O O V O O O O O V O O O O O O Ti O O V O O Ti V V V", "tags": "100010111010110001101101111100110011101101010001000101011110010100001000112212121111212222222122211212122112112211121222122111111112122211221221111111111111111111111111111", "positions_angstrom": [[9.264, 2.339, 10.892], [0.514, 7.755, 8.17], [7.578, 5.099, 6.209], [5.448, 2.96, 7.563], [9.714, 10.264, 11.433], [6.96, 9.418, 5.992], [8.84, 7.636, 11.704], [8.547, 3.248, 12.048], [2.188, 10.302, 10.219], [1.35, 4.02, 5.624], [8.753, 9.691, 18.499], [0.034, 3.964, 6.609], [1.056, 0.963, 10.234], [5.451, 9.082, 15.095], [3.249, 5.728, 5.855], [6.077, 6.374, 8.462], [7.47, 6.648, 5.635], [9.96, 6.109, 10.006], [9.948, 0.974, 10.351], [3.808, 7.034, 6.619], [4.326, 1.623, 10.446], [6.972, 2.938, 12.246], [5.039, 7.69, 5.79], [3.123, 2.257, 14.807], [10.332, 5.902, 12.882], [5.801, 1.004, 10.682], [5.212, 9.045, 9.854], [1.903, 4.76, 15.794], [6.71, 7.757, 7.896], [0.316, 5.029, 7.8], [6.307, 10.242, 9.788], [2.362, 7.347, 10.914], [4.504, 6.445, 7.993], [2.979, 3.756, 7.696], [9.345, 2.912, 13.435], [1.819, 8.882, 10.916], [8.5, 4.811, 11.616], [4.164, 3.02, 8.52], [9.417, 6.129, 11.536], [7.24, 7.146, 14.388], [4.05, 3.232, 5.372], [1.916, 6.336, 9.707], [5.555, 2.891, 5.956], [8.52, 9.217, 11.727], [9.461, 0.794, 8.803], [3.743, 1.508, 8.928], [9.966, 0.881, 7.273], [7.574, 9.545, 10.462], [0.534, 10.145, 6.961], [2.902, 4.169, 6.104], [2.411, 9.718, 8.7], [6.235, 6.518, 10.059], [6.595, 4.036, 5.444], [3.921, 7.108, 10.856], [0.008, 2.388, 6.996], [3.336, 0.535, 11.148], [5.817, 8.028, 12.291], [2.055, 5.808, 14.597], [2.018, 6.957, 12.416], [0.559, 6.25, 8.811], [9.084, 4.483, 6.043], [5.364, 7.705, 10.779], [1.488, 8.949, 7.614], [4.455, 3.296, 10.166], [8.576, 0.774, 6.463], [6.12, 1.372, 5.781], [6.996, 5.216, 7.744], [7.029, 0.372, 6.718], [1.064, 6.631, 13.631], [2.605, 8.134, 6.728], [6.599, 0.377, 8.342], [6.583, 7.89, 6.271], [1.707, 2.006, 19.466], [2.809, 8.845, 20.98], [6.48, 5.499, 24.62], [1.561, 0.251, 22.814], [4.079, 3.916, 20.442], [2.672, 8.998, 23.096], [6.23, 1.871, 17.524], [9.338, 3.749, 22.616], [5.357, 4.502, 17.847], [9.264, 3.504, 20.524], [0.434, 4.109, 15.552], [9.444, 0.268, 20.32], [4.038, 2.001, 24.584], [1.722, 9.183, 19.274], [0.086, 0.247, 24.201], [4.091, 0.251, 22.62], [9.286, 2.0, 24.575], [2.675, 2.0, 23.105], [7.922, 5.498, 23.092], [9.285, 5.503, 24.571], [6.481, 8.994, 24.621], [3.0, 2.02, 21.051], [1.229, 1.999, 24.628], [5.336, 0.245, 24.205], [4.088, 3.748, 22.621], [8.135, 9.057, 20.956], [0.574, 0.391, 18.774], [6.807, 3.746, 22.813], [4.155, 7.233, 20.402], [5.335, 7.246, 24.198], [2.697, 8.978, 16.169], [5.336, 3.747, 24.206], [7.924, 1.998, 23.098], [8.496, 5.458, 20.892], [2.971, 5.58, 20.971], [1.558, 3.749, 22.815], [5.474, 5.476, 20.418], [0.34, 3.762, 19.182], [9.336, 7.247, 22.609], [6.808, 0.247, 22.811], [5.437, 2.355, 20.199], [1.883, 5.486, 17.244], [5.68, 0.448, 16.033], [0.083, 3.748, 24.204], [4.359, 8.066, 17.013], [2.672, 5.5, 23.098], [1.228, 5.501, 24.622], [9.34, 0.252, 22.613], [0.69, 8.129, 17.602], [4.086, 7.246, 22.614], [6.481, 1.995, 24.624], [4.563, 0.41, 20.558], [8.119, 1.924, 21.028], [0.154, 9.058, 20.55], [6.828, 8.901, 19.161], [3.058, 3.644, 15.691], [0.162, 1.915, 20.809], [0.577, 6.516, 19.752], [5.558, 7.265, 18.64], [0.083, 7.248, 24.196], [8.052, 7.253, 19.114], [1.555, 7.249, 22.804], [4.038, 8.996, 24.571], [7.922, 8.997, 23.09], [6.899, 5.586, 18.968], [5.338, 8.949, 20.598], [6.806, 7.248, 22.803], [1.23, 8.995, 24.621], [9.43, 7.381, 20.556], [9.287, 8.999, 24.566], [4.036, 5.501, 24.576], [7.831, 10.49, 16.265], [1.574, 1.861, 14.467], [7.839, 9.524, 13.18], [8.642, 1.514, 18.682], [9.605, 1.907, 16.36], [1.004, 8.721, 16.079], [4.627, 6.404, 15.991], [6.514, 0.367, 19.683], [3.09, 0.3, 19.184], [6.056, 4.088, 14.961], [3.143, 7.813, 18.65], [0.556, 5.383, 18.428], [7.174, 5.856, 16.859], [5.57, 9.576, 17.609], [0.032, 10.12, 16.098], [9.649, 5.554, 17.728], [3.88, 1.169, 15.734], [2.955, 3.432, 18.925], [10.411, 2.561, 14.862], [4.056, 2.541, 13.487], [0.545, 7.848, 14.597], [9.16, 0.347, 17.124], [7.624, 3.709, 19.227], [6.448, 1.348, 14.46], [5.886, 2.804, 13.675], [6.563, 8.449, 13.826], [5.772, 5.136, 16.337], [6.9, 2.011, 19.03]]}, "structure_after_r2SCAN": {"cell_angstrom": [10.5, 10.5, 30.0], "elements": "O O Si O O O O Si Si O O Si O O O Si O O Si Si Si O O Si O O O Si O O Si Si O O O O O Si Si O O O Si Si O O Si O O Si O O O O O O O O O Si O Si Si O O O O Si Si O O Si Hf O O O Hf Hf O O O Hf O Hf O Hf Hf O O Hf Hf O O O O Hf O O O O Hf Hf O Hf Hf O O O O O O O O O Hf Hf Hf Hf O O O O O Hf O O Hf O O O O Hf O O O Hf Hf O O O Hf O O O O O O O V O O O O O V O O O O O O Ti O O V O O Ti V V V", "tags": "100010111010110001101101111100110011101101010001000101011110010100001000112212121111212222222122211212122112112211121222122111111112122211221221111111111111111111111111111", "positions_angstrom": [[9.299, 2.412, 10.825], [0.514, 7.755, 8.17], [7.578, 5.099, 6.209], [5.448, 2.96, 7.563], [9.696, 10.334, 11.432], [6.96, 9.418, 5.992], [9.02, 7.628, 11.635], [8.567, 3.273, 12.008], [2.174, 10.319, 10.21], [1.35, 4.02, 5.624], [8.881, 9.342, 18.28], [0.034, 3.964, 6.609], [1.066, 1.002, 10.213], [5.495, 8.686, 15.037], [3.249, 5.728, 5.855], [6.077, 6.374, 8.462], [7.47, 6.648, 5.635], [9.787, 6.049, 9.808], [9.96, 1.022, 10.333], [3.808, 7.034, 6.619], [4.33, 1.616, 10.447], [7.037, 2.833, 12.252], [5.039, 7.69, 5.79], [3.158, 1.905, 14.62], [10.546, 5.68, 12.479], [5.801, 0.977, 10.685], [5.218, 9.034, 9.854], [2.005, 4.374, 15.603], [6.71, 7.757, 7.896], [0.316, 5.029, 7.8], [6.325, 10.221, 9.787], [2.307, 7.408, 11.033], [4.504, 6.445, 7.993], [2.979, 3.756, 7.696], [9.432, 2.955, 13.352], [1.747, 8.925, 10.926], [8.401, 4.839, 11.6], [4.164, 3.02, 8.52], [9.414, 6.074, 11.372], [7.364, 6.876, 14.21], [4.05, 3.232, 5.372], [1.767, 6.349, 9.9], [5.555, 2.891, 5.956], [8.588, 9.184, 11.684], [9.461, 0.794, 8.803], [3.743, 1.508, 8.928], [9.966, 0.881, 7.273], [7.591, 9.498, 10.453], [0.534, 10.145, 6.961], [2.902, 4.169, 6.104], [2.411, 9.718, 8.7], [6.19, 6.488, 10.059], [6.595, 4.036, 5.444], [3.856, 7.153, 10.866], [0.008, 2.388, 6.996], [3.334, 0.524, 11.136], [5.854, 7.948, 12.26], [2.078, 5.141, 14.185], [2.07, 7.16, 12.605], [0.559, 6.25, 8.811], [9.084, 4.483, 6.043], [5.328, 7.684, 10.765], [1.488, 8.949, 7.614], [4.464, 3.286, 10.167], [8.576, 0.774, 6.463], [6.12, 1.372, 5.781], [6.996, 5.216, 7.744], [7.029, 0.372, 6.718], [1.134, 6.254, 13.509], [2.605, 8.134, 6.728], [6.599, 0.377, 8.342], [6.583, 7.89, 6.271], [1.833, 1.712, 19.235], [3.0, 8.617, 20.757], [6.65, 5.205, 24.377], [1.731, -0.043, 22.571], [4.251, 3.632, 20.122], [2.842, 8.704, 22.853], [6.331, 1.554, 17.309], [9.508, 3.455, 22.372], [5.336, 4.144, 18.007], [9.422, 3.204, 20.283], [0.544, 3.66, 15.668], [9.608, -0.049, 20.076], [4.208, 1.707, 24.341], [1.911, 8.925, 19.074], [0.256, -0.047, 23.958], [4.261, -0.043, 22.377], [9.457, 1.706, 24.332], [2.845, 1.706, 22.862], [8.092, 5.204, 22.849], [9.455, 5.209, 24.328], [6.652, 8.7, 24.377], [3.165, 1.742, 20.791], [1.399, 1.705, 24.385], [5.507, -0.049, 23.962], [4.259, 3.454, 22.378], [8.305, 8.761, 20.712], [0.711, 0.08, 18.563], [6.978, 3.452, 22.57], [4.32, 6.923, 20.211], [5.505, 6.952, 23.955], [2.712, 8.465, 15.986], [5.506, 3.453, 23.963], [8.094, 1.704, 22.855], [8.59, 5.15, 20.655], [3.136, 5.279, 20.717], [1.728, 3.455, 22.572], [5.66, 5.233, 20.355], [0.362, 3.374, 18.81], [9.506, 6.953, 22.366], [6.978, -0.047, 22.568], [5.594, 2.038, 19.983], [2.012, 5.306, 16.93], [5.683, 0.116, 15.918], [0.253, 3.454, 23.96], [4.466, 7.663, 16.834], [2.842, 5.206, 22.855], [1.398, 5.207, 24.379], [9.51, -0.042, 22.37], [0.755, 7.792, 17.597], [4.256, 6.952, 22.371], [6.651, 1.701, 24.381], [4.706, 0.104, 20.324], [8.284, 1.614, 20.757], [0.325, 8.724, 20.31], [6.951, 8.576, 18.955], [3.156, 3.247, 15.582], [0.314, 1.626, 20.584], [0.669, 5.998, 19.583], [5.703, 6.915, 18.438], [0.253, 6.954, 23.952], [8.198, 6.942, 18.901], [1.725, 6.955, 22.56], [4.208, 8.702, 24.328], [8.092, 8.703, 22.847], [7.059, 5.267, 18.908], [5.51, 8.634, 20.404], [6.976, 6.954, 22.56], [1.4, 8.701, 24.377], [9.609, 7.065, 20.314], [9.457, 8.705, 24.323], [4.207, 5.207, 24.333], [7.828, 9.96, 16.048], [1.604, 1.582, 14.244], [7.931, 9.351, 13.163], [8.745, 1.141, 18.385], [9.538, 1.438, 15.996], [1.027, 8.197, 16.012], [4.706, 5.919, 15.906], [6.645, 0.047, 19.448], [3.254, 0.034, 18.922], [6.017, 3.482, 15.097], [3.276, 7.499, 18.475], [0.677, 5.02, 18.142], [7.194, 5.3, 16.766], [5.571, 9.255, 17.484], [0.051, 9.608, 15.89], [9.787, 5.333, 17.465], [3.873, 0.762, 15.522], [2.973, 3.211, 18.696], [10.452, 2.28, 14.7], [4.106, 2.234, 13.317], [0.476, 7.079, 14.763], [9.186, -0.109, 16.835], [7.793, 3.381, 18.984], [6.425, 0.87, 14.249], [5.929, 2.423, 13.609], [6.681, 8.224, 13.773], [5.736, 4.613, 16.396], [7.065, 1.677, 18.806]]}, "run_times": ["melt and quench of 2 cells with the learned potential PET-MAD, 64 runs (171 atoms): 2,806 to 5,474 s each on 4 vCPUs (AMD EPYC, Intel Xeon).", "r²SCAN relaxation, 127 runs (171 atoms): 115 to 875 s each on 16 vCPUs (AMD EPYC, Intel Xeon).", "HSE06 single point, 4 runs (171 atoms): 516 to 1,240 s each on 16 vCPUs (AMD EPYC, Intel Xeon)."]}